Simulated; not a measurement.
{"formula": "Cs2Ce2ZrSe6", "space_group": "C2/m", "property": "magnetic ordering temperature, exchange couplings and magnons", "method": {"name": "r²SCAN+rVV10 fit to collinear orders' energies, with a classical Monte Carlo", "program": "The DFT code and UppASD 6.0.2", "known_error": "Our tests had too few crystals with such spins to give its error."}, "notes": ["These values belong to the calculated collinear order, which may well not be the real one, and another order would have others.", "The couplings are from the energies of collinear orders, with the relaxed crystal held. 14 runs were made, in cells of up to 22 atoms. The k-meshes have 24 to 48 points.", "The Curie–Weiss temperature is much rougher than an ordering temperature, and can have the wrong sign where couplings compete.", "With the same couplings, quantum spins S would have mean-field and Curie–Weiss temperatures (S + 1)/S times as large as these classical ones.", "The remaining notes are on the crystal's structure and ground state.", "r²SCAN leaves the 4f electron of trivalent Ce at the Fermi level, which can make an insulator a metal. A partly filled 4f shell has several states in r²SCAN, and a calculation can end in one that is up to 0.1 eV per atom above the lowest.", "Beside the open 4f shell of trivalent Ce, Eu or Yb, the gap in r²SCAN+rVV10 usually opens at the 4f levels, and was 4 to 8 times too narrow in our tests on five oxides.", "r²SCAN+rVV10 can choose the wrong magnetic order, or give one to a crystal that really has none."], "caution": "Some of these results are doubtful; see the notes after them.", "structure": {"cell": {"a": 7.322, "b": 12.558, "c": 8.8, "beta": 106.72}, "sites": [["Cs", "4g", 0, 0.1723, 0], ["Ce", "4h", 0, 0.3334, 0.5], ["Zr", "2c", 0, 0, 0.5], ["Se", "4i", 0.2425, 0, 0.316], ["Se", "8j", 0.219, 0.1536, 0.6852]], "relaxed_in": "r²SCAN+rVV10", "starting_structure": "a calculated one from the Alexandria database"}, "values": {"neel_temperature_K": null}, "ground_state": {"method": "r²SCAN+rVV10", "program": "dft", "energy_above_hull_meV_per_atom": 27, "magnetic_order": "antiferromagnetic", "kind_of_order_is_decided_in_this_method": false}, "notes_on_the_results": {"notes": ["Those differ slightly, which adds to the error of any difference between the runs, and can by itself fail a check.", "Because of the f moments of Ce, none of the figures below is given as a value.", "They are fitted to E = −Σ J e·e over pairs of unit vectors, so a positive J favours parallel spins. There are 6 couplings, out to 8.8 Å, which take in those of longer bonds. Of the couplings, 1 is too small to tell from none, and taken as none. The fit has no separate term for one bond within that reach, at 8.43 Å, so its coupling is either missing or taken in by others. The fit misses the energies by 0.00 meV per spin, where those energies span 0.50 meV per spin. The spins are Ce 1.0 μB, by the orders' net moments. Spin–orbit coupling is left out, and the functional describes the f moments of Ce badly, so what follows may be far from the truth.", "The chief couplings in meV, each with the first atom's number of such neighbours and how their spins lie: Ce–Ce −0.04 (1 at 4.18 Å, opposed), −0.05 (2 at 4.22 Å, opposed), +0.06 (4 at 7.27 Å, parallel), +0.06 (2 at 7.32 Å, parallel), −0.20 (1 at 8.37 Å, opposed).", "All of one atom's couplings add up to: Ce +0.72 meV. In such a sum each counts as positive where it favours this order. In the model, parallel spins lie 0.35 meV per spin above this order, with the structure held.", "In the model this order is stable against every small turn, so no spiral, canting or other order lies lower.", "In a classical Monte Carlo (UppASD) it orders at 1.6 K, against 2.8 K in mean field. In one direction its order has next to no stiffness, since its layers or chains are hardly coupled or since couplings cancel, and a lone layer or chain of such spins never quite orders. So the Monte Carlo's figure is only an estimate: the temperature at which the order spreads across the finite sample that was simulated, or across one of its layers. Whether and where the real crystal orders would depend on its anisotropy and on quantum fluctuations, which are left out. The Curie–Weiss temperature is +0.11 K for these classical spins.", "Magnons, by UppASD's linear spin-wave theory without anisotropy: their band is 1.8 meV wide, and long waves travel at 0.73 km/s in the fastest direction. The long waves' speed in the slowest direction couldn't be settled.", "The remaining notes are on the crystal's structure and ground state.", "The magnetic order is undecided, since the lowest states are too close to rank with confidence.", "The gap depends on the order: in r²SCAN+rVV10 and on the same k-points, another state, with a net moment of 2.0 μB per formula unit, has a gap that is 0.09 eV narrower."]}, "run_times": {"this_property": ["r²SCAN+rVV10 single point, 11 runs (spin-polarised): from 45 s (22 atoms, 30 k-points) to 3.1 min (22 atoms, 32 k-points) on 16 vCPUs, summing to 20 min.", "r²SCAN+rVV10 single point, 3 runs (22 atoms, 24 k-points, spin-polarised): 23 to 73 s each on 16 vCPUs, summing to 2.6 min.", "UppASD, classical Heisenberg Monte Carlo temperature scan with the model's ground state and spin waves (2 spins and 10 couplings per cell, supercells of some thousands of spins): 21 s on 16 vCPUs (Intel Xeon).", "Together these used 6.2 vCPU-hours."]}}